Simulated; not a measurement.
{"formula": "Yb2(SeO4)3", "space_group": "P2_1/c", "property": "effective masses", "method": {"name": "r²SCAN without spin–orbit coupling or phonons, as the bare bands' conductivity masses, averaged over each edge's carriers at 300 K", "program": "The DFT code and BoltzTraP2 26.3.1"}, "notes": ["A carrier's mass is the harmonic mean over directions.", "The distance to the next band is the least at one k-point, among the states within 0.1 eV of the edge.", "A density-of-states mass is that of one band with both spins which would hold as many carriers.", "Spin–orbit coupling on its heavy atoms can change the masses markedly.", "The moments are held in their order, which a real crystal may have lost at 300 K. Another order, even of nearly the same energy, can halve or double a heavy mass.", "Values are capped at 50 mₑ. A heavier mass is only rough, and the interpolation's noise can make it far too light.", "Coordinates of k are in the reciprocal axes of the conventional cell.", "The remaining notes are on the crystal's structure and ground state.", "r²SCAN binds trivalent Yb too weakly, by about 0.6 eV for each Yb atom beyond its usual error, and divalent YbCl₂ by 0.4, in our tests against measurement. It also puts Yb's filled 4f levels too high, which narrows the gap of a compound of divalent Yb or closes it.", "Beside the open 4f shell of trivalent Ce, Eu or Yb, the gap in r²SCAN usually opens at the 4f levels, and was 4 to 8 times too narrow in our tests on five oxides.", "With spin–orbit coupling a gap in r²SCAN is usually too narrow, so it needn't be nearer the real one than the gap without.", "r²SCAN can choose the wrong magnetic order, or give one to a crystal that really has none."], "caution": "Some of these results are doubtful; see the notes after them.", "values": {"electron_mass_mₑ": "over 50", "electron_masses_by_direction_mₑ": {"at 4° from a": "over 50", "along b": "over 50", "at 4° from the normal to the ab plane": "over 50"}, "electron_density_of_states_mass_mₑ": 17, "effective_density_of_conduction_states_at_300_K_per_cm3": 1.8e+21, "conduction_bottom_at": "zone-boundary point k = (0.5, 0.5, 0)", "distance_to_the_next_conduction_band_of_its_spin_eV": 0.0, "distance_to_the_conduction_bottom_of_the_other_spin_eV": 3.48, "hole_mass_mₑ": "over 50", "hole_masses_by_direction_mₑ": {"at 23° from the normal to the bc plane": "over 50", "at 4° from [10−1]": "over 50", "along b": "over 50"}, "hole_density_of_states_mass_mₑ": 16, "effective_density_of_valence_states_at_300_K_per_cm3": 1.7e+21, "valence_top_at": "zone-boundary point k = (0.5, 0, −0.5)", "distance_to_the_next_valence_band_of_its_spin_eV": 0.0, "distance_to_the_valence_top_of_the_other_spin_eV": 0.37}, "structure": {"cell": {"a": 9.26, "b": 9.548, "c": 15.748, "beta": 124.87}, "sites": [["Yb", "4e", 0.1324, 0.0317, 0.3848], ["Yb", "4e", 0.3681, 0.0327, 0.1158], ["Se", "4e", 0.0389, 0.747, 0.5057], ["Se", "4e", 0.245, 0.124, 0.848], ["Se", "4e", 0.4663, 0.6184, 0.8568], ["O", "4e", 0.0169, 0.6282, 0.9281], ["O", "4e", 0.0296, 0.6895, 0.0992], ["O", "4e", 0.065, 0.031, 0.7775], ["O", "4e", 0.1203, 0.1348, 0.0637], ["O", "4e", 0.2017, 0.2087, 0.3254], ["O", "4e", 0.2283, 0.6693, 0.5551], ["O", "4e", 0.3337, 0.0906, 0.9704], ["O", "4e", 0.3362, 0.6052, 0.8958], ["O", "4e", 0.3305, 0.0803, 0.5486], ["O", "4e", 0.3846, 0.084, 0.8199], ["O", "4e", 0.3996, 0.5076, 0.7623], ["O", "4e", 0.4614, 0.7218, 0.3177]], "relaxed_in": "r²SCAN", "starting_structure": "a calculated one from the Materials Project"}, "ground_state": {"method": "r²SCAN", "program": "dft", "energy_above_hull_meV_per_atom": 0, "magnetic_order": "ferromagnetic", "kind_of_order_is_decided_in_this_method": false}, "notes_on_the_results": {"notes": ["The conduction band comes within 0.02 eV of its bottom at the zone-boundary point k = (0.5, 0.5, −0.5) too.", "Electrons, whose edge lies at the zone-boundary point k = (0.5, 0.5, 0): 150 mₑ at 4° from a, 290 along b and 640 at 4° from the normal to the ab plane, with a harmonic mean of 250. Their band comes within 0.02 eV of that edge at the zone-boundary point k = (0.5, 0.5, −0.5), where the gap counts as direct. Their density-of-states mass, that of one band with both spins which would hold as many carriers as all their valleys do, is 17.3 mₑ. Two bands of one spin meet at the edge, to within 5 meV. The other spin's edge lies about 3.48 eV higher.", "The valence band comes within 0.02 eV of its top at the zone-boundary point k = (0.5, 0.5, −0.5) too.", "Holes, whose edge lies at the zone-boundary point k = (0.5, 0, −0.5): 64 mₑ at 23° from the normal to the bc plane, 80 at 4° from [10−1] and 140 along b, with a harmonic mean of 86. Their band comes within 0.02 eV of that edge at the zone-boundary point k = (0.5, 0.5, −0.5), where the gap counts as direct. Their density-of-states mass, that of one band with both spins which would hold as many carriers as all their valleys do, is 16.4 mₑ. Two bands of one spin meet at the edge, to within 5 meV. The other spin's edge lies about 0.37 eV lower.", "HSE06 puts the valence top at Γ, so the holes' masses may differ from these.", "The gap of these bands, 0.97 eV, is well under HSE06's, 4.95, so their edges may be other states than the real ones, or have other shapes.", "The remaining notes are on the crystal's structure and ground state.", "The magnetic order is undecided, since the lowest states are too close to rank with confidence.", "The ground state's band edges weren't searched for again with spin–orbit coupling, so its gap with that may be too wide."], "on_the_method": {"known_error": "We have no test on magnets or on bands as narrow as its electrons' and holes', whose masses depend strongly on the functional, and whose real carriers often hop as small polarons."}}, "run_times": {"this_property": ["r²SCAN single point with band energies, 9 runs (68 atoms, 36 k-points, spin-polarised): from 1.9 min (bands at 22 k-points) to 9.8 min (bands at 108 k-points) on 16 vCPUs, summing to 58 min.", "BoltzTraP2, band interpolation and Boltzmann transport (68 atoms, 42 bands, 22 irreducible k-points): 7 s on 4 vCPUs (AMD EPYC).", "Together these used 16 vCPU-hours."]}}